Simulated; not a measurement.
{"material": "amorphous Sn₅₇Si₂₉W₁₄ oxide", "nominal_atomic_percent": {"O": 68.15, "Si": 9.24, "Sn": 18.15, "W": 4.46}, "how_its_cells_were_made": "The learned potential PET-MAD-S 1.6 cooled 6 melts of about 100 atoms (starting temperature 3700 to 4400 K) at 82 to 96 K/ps, with its pressure corrected to DFT's, to 45% of their starting temperature, and then to 300 K in a few ps. VASP, in r²SCAN+rVV10 without spin, then relaxed each glass's atoms and volume at 0 K. Springs kept the hot anions from pairing. So fast a quench leaves more disorder than a real glass has, and the composition may really crystallise or unmix.", "cell": "Number 6 of 6. One cell's values scatter about the glass's.", "atoms_in_the_cell": {"O": 69, "Si": 9, "Sn": 18, "W": 5}, "structure": {"method": "A learned potential's quench, last relaxed in r²SCAN+rVV10 by our DFT code.", "cubic_cell_side_angstrom": 11.088, "positions_angstrom": {"O": [[8.16, 2.45, 0.45], [3.88, 10.26, 8.58], [1.34, 4.85, 10.55], [6.49, 5.77, 2.47], [5.16, 1.06, 10.16], [0.71, 8.44, 2.65], [10.54, 0.88, 7.24], [5.82, 2.69, 3.32], [3.9, 4.31, 7.19], [9.69, 7.31, 3.63], [7.12, 10.52, 0.13], [4.87, 9.04, 2.15], [2.68, 10.26, 3.86], [10.41, 9.24, 0.48], [1.73, 5.6, 7.14], [0.39, 3.04, 1.5], [0.79, 7.93, 5.14], [5.59, 3.54, 0.57], [4.36, 0.77, 5.32], [3.04, 1.38, 2.58], [6.35, 10.31, 8.49], [4.44, 5.2, 4.27], [2.53, 7.97, 7.06], [8.75, 3.02, 6.5], [8.53, 1.6, 8.82], [10.04, 3.92, 9.94], [1.88, 8.4, 0.32], [8.63, 8.64, 9.2], [9.94, 8.39, 6.92], [3.89, 4.6, 9.94], [4.3, 1.67, 7.85], [6.45, 4.08, 6.0], [2.46, 3.25, 4.83], [7.62, 10.24, 3.71], [5.25, 0.49, 1.79], [3.45, 7.14, 9.42], [0.75, 1.54, 3.75], [9.44, 0.48, 2.42], [3.31, 7.54, 4.05], [10.29, 6.34, 0.15], [6.1, 5.95, 10.64], [6.48, 7.68, 4.56], [10.71, 6.22, 8.81], [0.74, 8.53, 8.88], [5.17, 6.69, 6.66], [1.53, 5.63, 3.39], [5.27, 8.66, 10.62], [8.18, 5.1, 4.42], [3.14, 4.06, 2.26], [1.46, 10.31, 6.28], [4.9, 9.24, 6.02], [2.04, 3.01, 8.81], [6.74, 1.33, 6.85], [3.47, 10.51, 10.93], [10.14, 5.96, 6.11], [3.85, 6.52, 1.51], [8.94, 0.91, 5.05], [6.28, 3.85, 9.09], [10.52, 4.01, 3.97], [7.24, 8.21, 6.99], [1.33, 10.67, 1.46], [10.53, 1.13, 10.93], [10.21, 9.83, 4.26], [8.45, 10.45, 7.17], [2.88, 2.43, 11.05], [1.48, 0.21, 8.86], [7.33, 8.15, 1.74], [0.05, 3.61, 6.48], [1.89, 1.58, 6.6]], "Si": [[5.5, 4.47, 10.37], [1.01, 0.38, 7.31], [0.76, 9.12, 1.2], [9.09, 10.9, 3.84], [2.5, 3.79, 10.18], [10.91, 5.29, 10.17], [8.57, 8.86, 7.6], [10.84, 8.36, 3.95], [5.97, 7.94, 6.05]], "Sn": [[0.1, 1.14, 1.84], [3.59, 6.28, 7.69], [3.18, 1.09, 9.51], [4.52, 2.55, 1.84], [5.65, 7.23, 0.97], [6.29, 4.38, 4.08], [2.55, 1.13, 4.64], [2.03, 3.59, 6.82], [7.84, 6.93, 3.37], [1.3, 3.6, 3.16], [2.66, 8.93, 5.34], [5.58, 3.15, 7.4], [5.09, 11.06, 6.96], [2.63, 8.91, 9.59], [6.61, 10.09, 2.07], [3.46, 10.53, 1.94], [0.45, 7.23, 7.13], [10.25, 7.98, 10.06]], "W": [[9.77, 4.34, 5.54], [9.31, 2.27, 10.31], [5.67, 10.4, 10.13], [8.68, 1.16, 6.86], [3.3, 5.98, 3.14]]}}, "density": {"method": "The volume that VASP's r²SCAN+rVV10 gave after the learned potential's quench.", "known_error": "It was 4% from the measured density (root mean square) in 45 oxide glasses and dense films.", "g_per_cm3": 5.38}, "thermal_conductivity": {"method": "Calculated by the harmonic theory of Allen and Feldman, in r²SCAN+rVV10 without spin, by our plane-wave PAW DFT code. That relaxed the cell's atoms again at its volume, to 0.003 eV/Å, and found its force constants by perturbation theory, at 500 eV and Γ. They were interpolated to 4×4×4 wavevectors, with the long-ranged forces of the Born charges. A mode's diffusivity sums its couplings to the others by the heat flux, and we gave that sum's delta function a Gaussian's standard deviation of 1.2 meV, which is four spacings of the lower half of the modes. The modes have Bose–Einstein statistics, and the structure is frozen at every temperature. Anharmonicity, the long free paths of sound waves, any electrons' heat and a film's interfaces are left out.", "known_error": "It usually reads low, and it failed its check on films. For about 55 bulk oxide glasses at room temperature, it gave a median 0.8 of the measured value, and 0.65 to 1.1 for eight in ten. About a quarter of those were measured as diffusivities, which we multiplied by our own heat capacities. For 19 oxide and nitride films the median was 0.8 too, but that range was 0.5 to 1.6, and it predicted the changes between one laboratory's films no better than assuming none. In–Zn and In–Ga–Zn oxides read 0.45 to 0.75, and no oxide of Hf or Zr could be checked. Other temperatures are nearly unchecked, and the cold values can be much lower still, as Si₃N₄'s was at 100 K.", "at_300_k_w_per_m_k": 0.601, "along_x_y_and_z_at_300_k_w_per_m_k": [0.59, 0.626, 0.587], "by_temperature_w_per_m_k": {"100 K": 0.337, "150 K": 0.442, "200 K": 0.514, "250 K": 0.564, "300 K": 0.601, "400 K": 0.649, "500 K": 0.678, "600 K": 0.695}}, "dielectric_response": {"method": "Perturbation theory in r²SCAN+rVV10 by our DFT code, on a shifted 2×2×2 mesh, with the ions' part from the harmonic modes at Γ. One soft mode can dominate that part in a cell.", "known_error": "These weren't themselves checked against measurements. In 356 oxide cells both constants were a median 2% above those of a method in VASP, whose static constant erred by about 25% against measured oxides. That one was 1.6 to 1.8 times too high for five of nine films with much La or Zr, and only 0.4 to 0.6 of the four highest measured constants, those of Nb₂O₅, SrTa₂O₆, LaLuO₃ and a bismuth borate.", "electronic_dielectric_constant": 3.58, "static_dielectric_constant": 11.0, "mean_born_charges_e": {"O": -1.94, "Si": 3.57, "Sn": 4.07, "W": 5.64}}, "run_times": ["r²SCAN+rVV10 relaxation, perturbation theory with a field and Allen–Feldman sums in our DFT code (101 atoms): 542 s on 16 vCPUs (AMD EPYC)."]}